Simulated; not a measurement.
{"material": "amorphous As₂₈Ge₁₈Se₅₄", "family": "selector and phase-change alloys", "design": {"base": "Se", "second": "As", "second_percent": 28, "third": "Ge", "third_percent": 18, "fourth": null, "fourth_percent": 0}, "nominal_atomic_percent": {"As": 28.0, "Ge": 18.0, "Se": 54.0}, "method": "One cell of this glass, which learned potentials quenched from the melt and DFT then relaxed. One cell's values scatter about the glass's. The melts were cooled under a load, which was chosen to bring six trial glasses near their measured densities. So fast a quench leaves more disorder than a real glass has, and the composition may really crystallise or unmix. VASP then calculated the cells in r²SCAN+rVV10 at one k-point, without spin. A cell counts as relaxed if no force is over 0.15 eV/Å. A learned potential proposes how the ions follow a strain or a field, and directions in which it slides are pinned. That can leave one cell's modulus a fifth too high. The moduli are Voigt's averages, an upper bound. Neighbours are counted within 0.4 Å of the sum of their covalent radii but not across four-membered rings, and their means are over the atoms. The mean bond length averages each kind of bond's median. The formation energy is from the elements' crystals and molecules, whose runs had their own cutoff and k-meshes, with no correction. The electrons' responses are plain r²SCAN's. The spectrum is of independent electrons on a finer mesh, with the empty bands raised by HSE06's shift. Tauc's line is fitted where α is 100,000 to 400,000 per cm. The index is at 1550 nm, from that spectrum alone. The index leaves out the defects' absorption, below the Tauc gap or under 0.25 eV in r²SCAN. A nearly gapless cell's index can be a fifth from the others'.", "check_against_measurements": {"summary": "Against measurements on chalcogenide films and glasses, this method's mean error, and its root-mean-square error in a change, were: density 3% low and 4% (32 cases, and 1 with no value); Young's modulus 14% low and 20% (32 cases); index 7% high and 11% (18 cases); dielectric constant κ 4% high and 24% (8 cases, and 2 with no value); Tauc gap 22% low and 29% (27 cases). Over amorphous materials of all sorts, they were 1% high and 2% for 50 bond lengths, and 1% high and 13% for 53 coordination numbers. Between like materials the Tauc gap did no better than predicting no change. There were too few cases to judge dielectric constant κ. No formation energy or thermal conductivity was compared.", "properties": {"density": {"bar": "met", "least_change_taken_as_resolved": "10%"}, "Young's modulus": {"bar": "missed, with an error in a change of 20%, against a bar of 13% and 44% for predicting no change", "least_change_taken_as_resolved": "22%"}, "refractive index": {"bar": "missed, with an error in a change of 11%, against a bar of 3.5% and 22% for predicting no change", "least_change_taken_as_resolved": "13%"}, "mean bond length": {"bar": "missed, with an error in a change of 2.7% among films, against a bar of 2% and 22% for predicting no change", "least_change_taken_as_resolved": "4%"}, "mean coordination number": {"bar": "missed, with an error in a change of 13% (15% among films), against a bar of 10% and 69% for predicting no change", "least_change_taken_as_resolved": "17%"}}, "failed": {"Tauc gap, between like materials": "an error in a change of 29%, against a bar of 9% and 24% for predicting no change"}}, "atoms_in_the_cell": {"As": 28, "Ge": 18, "Se": 54}, "density_g_per_cm3": 4.364, "youngs_modulus_gpa": 18.36, "mean_coordination": 2.62, "mean_bond_length_angstrom": 2.417, "formation_energy_ev_per_atom": -0.106, "bulk_modulus_gpa": 15.946, "shear_modulus_gpa": 7.018, "failures": [], "structure_from_the_learned_potential": {"cubic_cell_side_angstrom": 14.172, "positions_angstrom": {"As": [[2.397, 8.766, 11.156], [11.265, 9.347, 6.046], [3.393, 10.052, 4.17], [8.177, 5.863, 7.651], [3.283, 8.77, 0.446], [11.026, 13.805, 4.032], [5.288, 0.728, 10.543], [10.641, 11.105, 11.908], [5.208, 1.132, 3.693], [6.73, 4.134, 11.236], [8.915, 7.789, 10.673], [5.286, 3.547, 4.364], [6.574, 8.879, 8.436], [8.462, 3.184, 2.702], [5.782, 6.53, 7.93], [6.222, 9.248, 6.049], [2.882, 12.588, 10.502], [1.161, 2.443, 11.626], [10.093, 12.957, 0.638], [11.654, 1.933, 3.369], [8.962, 13.794, 2.702], [11.961, 2.023, 5.848], [7.467, 1.724, 11.191], [12.899, 8.292, 7.654], [5.538, 6.599, 5.474], [3.033, 5.261, 10.956], [8.941, 8.167, 8.234], [1.138, 7.474, 0.362]], "Ge": [[11.833, 0.082, 12.373], [2.596, 1.779, 5.94], [12.087, 5.699, 5.349], [8.401, 8.572, 0.866], [11.827, 8.307, 13.591], [7.358, 11.61, 6.011], [5.428, 1.684, 1.308], [7.507, 13.529, 8.435], [2.706, 6.469, 3.163], [12.849, 5.025, 12.3], [0.467, 3.503, 3.632], [9.444, 4.942, 0.1], [13.021, 1.792, 11.081], [0.243, 13.9, 8.32], [4.578, 0.204, 12.863], [6.787, 10.531, 2.534], [11.365, 8.079, 11.144], [0.074, 11.052, 5.728]], "Se": [[8.651, 11.608, 3.722], [11.354, 3.456, 11.412], [0.882, 7.889, 2.725], [12.08, 10.113, 10.238], [2.847, 0.848, 3.754], [8.017, 6.827, 13.561], [4.293, 8.147, 12.523], [13.913, 1.479, 2.655], [7.478, 8.33, 3.079], [3.171, 6.762, 5.486], [8.495, 10.098, 11.307], [6.593, 3.758, 1.239], [4.114, 10.215, 6.46], [10.38, 13.196, 10.802], [0.794, 3.329, 5.981], [13.977, 9.329, 13.818], [13.195, 6.652, 10.609], [9.937, 0.735, 5.888], [12.354, 12.561, 1.452], [13.991, 6.609, 6.364], [1.375, 3.949, 9.764], [11.937, 6.001, 0.119], [10.425, 7.371, 5.015], [0.547, 3.996, 13.334], [4.833, 11.716, 3.088], [4.575, 2.902, 6.579], [6.336, 12.732, 10.342], [3.493, 10.395, 9.771], [3.553, 2.015, 14.05], [8.229, 1.593, 8.888], [6.452, 14.035, 0.149], [6.192, 13.646, 6.448], [12.798, 4.939, 3.223], [2.388, 4.217, 2.462], [10.911, 4.062, 6.57], [4.743, 3.881, 9.92], [9.362, 5.376, 2.535], [2.501, 0.233, 7.751], [8.594, 4.772, 9.764], [13.098, 12.964, 6.571], [10.473, 1.046, 14.074], [0.43, 12.669, 10.361], [1.805, 11.85, 4.338], [3.139, 12.455, 12.881], [4.422, 6.982, 1.616], [9.018, 11.807, 7.744], [12.712, 10.057, 4.267], [7.59, 3.326, 4.953], [7.166, 10.522, 0.222], [10.645, 9.252, 1.236], [0.649, 9.711, 7.587], [2.795, 7.129, 9.417], [12.927, 1.539, 8.735], [13.289, 12.675, 13.447]]}}, "structure_relaxed_by_dft": {"cubic_cell_side_angstrom": 14.29, "positions_angstrom": {"As": [[2.375, 8.838, 11.277], [11.321, 9.457, 6.074], [3.388, 10.206, 4.167], [8.001, 6.05, 7.892], [2.993, 8.684, 0.556], [11.039, 13.932, 4.044], [5.43, 0.826, 10.659], [10.824, 11.219, 11.984], [5.25, 1.228, 3.78], [6.745, 4.346, 11.286], [8.887, 8.053, 10.699], [5.205, 3.66, 4.328], [6.889, 9.356, 8.128], [8.455, 3.236, 2.802], [5.781, 7.033, 8.509], [6.199, 9.032, 5.779], [3.151, 12.586, 10.464], [1.278, 2.481, 11.715], [10.302, 12.974, 0.565], [11.669, 1.964, 3.384], [9.067, 13.751, 2.568], [11.836, 2.068, 5.897], [7.551, 1.944, 11.3], [12.965, 8.372, 7.695], [5.382, 6.595, 6.085], [3.117, 5.19, 10.853], [9.111, 8.28, 8.207], [0.919, 7.299, 0.669]], "Ge": [[12.197, 0.019, 12.561], [2.55, 1.761, 5.893], [12.087, 5.764, 5.361], [8.424, 8.621, 0.764], [11.85, 8.197, 13.686], [7.769, 11.518, 6.47], [5.478, 1.664, 1.361], [7.788, 13.791, 8.604], [2.608, 6.56, 3.464], [12.901, 4.988, 12.296], [0.394, 3.532, 3.652], [9.419, 4.917, 0.046], [13.293, 1.715, 11.191], [0.373, 13.962, 8.357], [4.716, 0.221, 12.954], [6.85, 10.601, 2.503], [11.347, 8.103, 11.246], [0.07, 11.161, 5.753]], "Se": [[8.773, 11.595, 3.608], [11.522, 3.296, 11.454], [0.731, 7.928, 3.009], [12.243, 10.106, 10.391], [2.862, 0.891, 3.69], [8.134, 6.879, 13.534], [4.012, 7.893, 12.785], [13.964, 1.52, 2.646], [7.477, 8.337, 2.952], [2.993, 6.862, 5.802], [8.628, 10.376, 11.324], [6.61, 3.765, 1.282], [4.275, 10.301, 6.393], [10.857, 13.319, 10.853], [0.671, 3.224, 6.001], [14.038, 9.15, 13.98], [13.076, 6.599, 10.572], [9.735, 0.893, 5.668], [12.514, 12.588, 1.495], [13.989, 6.595, 6.444], [1.488, 3.803, 9.705], [11.951, 5.863, 0.033], [10.497, 7.503, 4.966], [0.627, 4.173, 13.269], [4.852, 11.788, 2.98], [4.478, 2.963, 6.546], [6.656, 13.018, 10.581], [3.715, 10.317, 9.906], [3.604, 1.946, 14.207], [8.339, 1.796, 9.002], [6.54, 14.162, 0.177], [6.393, 13.512, 6.731], [12.823, 4.954, 3.252], [2.325, 4.369, 2.534], [10.765, 4.173, 6.485], [4.986, 4.147, 9.646], [9.382, 5.43, 2.476], [2.595, 0.21, 7.711], [8.705, 5.018, 9.992], [13.247, 13.067, 6.664], [10.709, 0.974, 14.147], [0.693, 12.703, 10.37], [1.861, 12.058, 4.519], [3.342, 12.549, 12.857], [4.364, 7.304, 2.004], [9.515, 12.299, 8.011], [12.773, 10.211, 4.312], [7.514, 3.548, 5.01], [7.209, 10.583, 0.152], [10.7, 9.207, 1.18], [0.63, 9.739, 7.575], [2.531, 7.141, 9.539], [13.155, 1.463, 8.841], [13.596, 12.721, 13.676]]}}, "run_times": ["melt and quench on a learned NEP in LAMMPS, and an anneal on PET-MAD-S 1.6, 6 runs (100 atoms): 688 to 1,019 s each on 4 vCPUs (AMD EPYC, Intel Xeon).", "r²SCAN+rVV10 relaxation in VASP, 6 runs (100 atoms): 370 to 2,076 s each on 16 vCPUs (AMD EPYC, Intel Xeon).", "r²SCAN response to a field in VASP, 3 runs (100 atoms): 1,728 to 2,047 s each on 16 vCPUs (AMD EPYC).", "r²SCAN+rVV10 force constants in VASP, 3 runs (100 atoms): 396 to 624 s each on 16 vCPUs (AMD EPYC, Intel Xeon).", "r²SCAN+rVV10 elastic constants in VASP, 6 runs (100 atoms): 707 to 1,153 s each on 16 vCPUs (AMD EPYC, Intel Xeon).", "HSE06 levels in VASP, 4 runs (100 atoms): 138 to 233 s each on 16 vCPUs (AMD EPYC, Intel Xeon).", "r²SCAN optical spectrum in VASP, 4 runs (100 atoms): 378 to 617 s each on 16 vCPUs (AMD EPYC, Intel Xeon).", "r²SCAN response to a field in VASP, with no result: 5,989 s on 16 vCPUs (AMD EPYC)."]}